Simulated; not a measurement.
{"formula": "LiScGeO4", "space_group": "Pnma", "property": "electric field gradients and quadrupole couplings", "method": {"name": "r²SCAN", "program": "dft", "known_error": "In our tests on 74 crystals, 83 quadrupole couplings of various elements lay typically 10% from the measured ones, and within 25% four times in five, though small ones can be far off."}, "notes": ["The gradients are for atoms at rest. Vzz is the tensor's principal value of largest size. A coupling is the size of eQVzz/h, for the isotope's tabulated quadrupole moment Q (Stone, IAEA, INDC(NDS)-0833, 2021). A site's number counts its element's sites in the structure's order.", "The remaining notes are on the crystal's structure and ground state.", "The gap in r²SCAN is typically 20 to 30% too narrow, by our tests."], "caution": "Some of these results are doubtful; see the notes after them.", "structure": {"cell": {"a": 10.653, "b": 5.992, "c": 4.963}, "sites": [["Li", "4a", 0, 0, 0], ["Sc", "4c", 0.2285, 0.25, 0.4966], ["Ge", "4c", 0.4105, 0.25, 0.052], ["O", "4c", 0.0585, 0.25, 0.2982], ["O", "4c", 0.4037, 0.25, 0.7047], ["O", "8d", 0.1723, 0.5296, 0.7155]], "relaxed_in": "r²SCAN", "starting_structure": "a calculated one from the Materials Project"}, "values": {"sites": {"Li": {"Vzz_1e21_V_per_m2": -0.145, "asymmetry": 1.0, "isotope": "7Li", "quadrupole_coupling_size_MHz": 0.14, "highest_NQR_line_MHz": 0.081}, "Sc": {"Vzz_1e21_V_per_m2": 2.91, "asymmetry": 0.5, "Vzz_axis": "at 77° to its shortest bond (to O)", "isotope": "45Sc", "quadrupole_coupling_size_MHz": 15.5, "highest_NQR_line_MHz": 3.23}, "Ge": {"Vzz_1e21_V_per_m2": -6.62, "asymmetry": 0.94, "isotope": "73Ge", "quadrupole_coupling_size_MHz": 31.4, "highest_NQR_line_MHz": 4.83}, "O1": {"Vzz_1e21_V_per_m2": 8.86, "asymmetry": 0.08, "isotope": "17O", "quadrupole_coupling_size_MHz": 5.48, "highest_NQR_line_MHz": 1.64}, "O2": {"Vzz_1e21_V_per_m2": 9.95, "asymmetry": 0.21, "isotope": "17O", "quadrupole_coupling_size_MHz": 6.16, "highest_NQR_line_MHz": 1.83}, "O3": {"Vzz_1e21_V_per_m2": 7.18, "asymmetry": 0.23, "isotope": "17O", "quadrupole_coupling_size_MHz": 4.45, "highest_NQR_line_MHz": 1.32}}}, "ground_state": {"method": "r²SCAN", "program": "dft", "energy_above_hull_meV_per_atom": 5, "magnetic_order": "none"}, "notes_on_the_results": {"notes": ["Where the asymmetry is near 1, Vzz's sign and axis say little."]}, "run_times": {"this_property": ["r²SCAN single point with electric field gradients (28 atoms, 120 k-points): 11 s on 16 vCPUs (AMD EPYC)."]}}